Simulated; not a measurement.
{"formula": "Sr2YRuO6", "space_group": "P2_1/c", "property": "surface energy and band edges", "of": {"face": "(0 0 1)", "terminations": ["2 O, with YRu at 0.31 Å beneath it as cut", "O, with 2 Sr at 0.14 Å beneath it as cut"]}, "method": {"name": "r²SCAN on a slab, with HSE06 for the band edges that are marked so", "program": "dft"}, "notes": ["The cut breaks 17.9 Sr–O (2.55 to 2.90 Å), 3.0 Ru–O (1.96 Å) and 3.0 Y–O (2.22 Å) bonds per nm², for the two new faces together.", "The slab's two sides differ, so its energy and stress are their means, and any pair of numbers is in the order of the terminations.", "The slab is bare and stoichiometric. A learned potential (PET-OMat) chose its cut and starting positions, from which r²SCAN relaxed it, with its middle held.", "The remaining notes are on the crystal's structure and ground state.", "r²SCAN can choose the wrong magnetic order, or give one to a crystal that really has none."], "caution": "Some of these results are doubtful; see the notes after them.", "structure": {"cell": {"a": 5.767, "b": 5.808, "c": 9.969, "beta": 124.98}, "sites": [["Sr", "4e", 0.2585, 0.0338, 0.7508], ["Y", "2a", 0, 0, 0], ["Ru", "2d", 0.5, 0, 0.5], ["O", "4e", 0.1944, 0.0176, 0.2667], ["O", "4e", 0.2694, 0.6999, 0.0375], ["O", "4e", 0.3425, 0.2302, 0.0394]], "relaxed_in": "r²SCAN", "starting_structure": "a calculated one from the Materials Project", "slab": {"atoms": 60, "thickness_A": 24.5, "surface_cell": {"a": 5.77, "b": 5.81, "gamma": 90.0}}}, "values": {"mean_surface_energy_J_per_m2": null, "ionisation_energy_eV": null, "electron_affinity_eV": null}, "ground_state": {"method": "r²SCAN", "program": "dft", "energy_above_hull_meV_per_atom": 0, "magnetic_order": "antiferromagnetic"}, "notes_on_the_results": {"notes": ["The slab, or the cell that it's set against, may not have kept the crystal's state of spins and orbitals, since the slab has under a quarter of that cell's gap. So its figures are unreliable, and none is given as a value.", "The remaining notes are on the crystal's structure and ground state.", "Without a U, the gap in r²SCAN of a compound with moments on an open d shell can be several times too narrow.", "The ground state leaves out spin–orbit coupling, which is strong on Ru, and can change or remove the moments, and with them the order and any gap."], "on_the_method": {"known_error": "None applies, since it gives no value."}}, "run_times": {"this_property": ["The learned potential PET-OMat, first guess at the structure, which DFT may not use (20 atoms): 9 s on 4 vCPUs (AMD EPYC).", "The learned potential PET-OMat, screening and relaxations of candidate slabs, 3 runs (at most 96 atoms): from 96 s (1 face) to 6.5 min (14 faces) on 16 vCPUs (AMD EPYC), summing to 10 min.", "r²SCAN single point, 8 runs (spin-polarised): from 15 s (20 atoms, 48 k-points) to 5.8 min (60 atoms, 25 k-points, cell with vacuum) on 16 vCPUs, summing to 13 min.", "r²SCAN relaxation in a fixed cell, 2 runs (40 atoms, spin-polarised, cell with vacuum, 6 steps): 55 s (6 k-points) and 56 s (9 k-points) on 16 vCPUs (AMD EPYC).", "r²SCAN relaxation in a fixed cell (40 atoms, 6 k-points, spin-polarised, cell with vacuum, 7 steps): 2.2 min on 4 vCPUs (Intel Xeon 6975P-C).", "r²SCAN single point, 6 runs (spin-polarised): from 19 s (20 atoms, 60 k-points) to 5.3 min (40 atoms, 25 k-points, cell with vacuum) on 4 vCPUs, summing to 14 min.", "r²SCAN relaxation in a fixed cell, 3 runs (60 atoms, spin-polarised, cell with vacuum): from 92 s (6 k-points, 7 steps) to 5.4 min (16 k-points, 7 steps) on 16 vCPUs (Intel Xeon), summing to 8.9 min.", "r²SCAN single point with band energies, 4 runs (spin-polarised): from 11 s (20 atoms, 30 k-points, bands at 1 k-point) to 4.8 min (60 atoms, 12 k-points, bands at 29 k-points, cell with vacuum) on 16 vCPUs (Intel Xeon), summing to 13 min.", "HSE06 single point with band energies (20 atoms, 30 k-points, bands at 4 k-points, spin-polarised): 26 s on 16 vCPUs (AMD EPYC).", "HSE06 single point, 3 runs (40 atoms, spin-polarised, cell with vacuum): from 98 s to 3.9 min (both of those: 6 k-points) on 16 vCPUs, summing to 9.3 min.", "Together these used 16 vCPU-hours.", "These runs were for 3 cuts of its faces together."]}}